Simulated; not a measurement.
{"formula": "Sc2Zr2SbAs", "space_group": "I4mm", "property": "orbital make-up of the electronic states", "method": {"name": "r²SCAN, with Löwdin's projections of the states", "program": "our DFT code", "known_error": "In our tests on 61 crystals, our DFT code and VASP agreed within 0.05 eV on a centre and 1 point on a share nine times in ten, but another choice of orbitals often changes a share by 10 to 60% of itself, and typically moves a centre by 0.1 eV, or by 0.3 for an early metal's d and 0.7 for a metal's p."}, "notes": ["Our DFT code projects the states on free atoms' orbitals, made orthogonal by Löwdin's method, and our own script averages over energy, so counts and shares are approximate.", "A shell's centre is the mean energy of the middle 80% of its filled states, over all its element's atoms, and its marks are the means around their 10% and 90% points. Its count includes its share of the bonds, so a formally empty shell has one too.", "Energies are from the Fermi level, and states are counted down to −17 eV. A shell may have gaps between its marks, so its centre is a mean and needn't be a level. Weight in a distant band can pull a mark far out, and the centre too.", "Densities of states are of both spins, and are converged to about 5%, except beside narrow peaks and in dips. Those at the Fermi level are averaged over about 0.1 eV, so beside a steep edge they take in its tail.", "The rest of the states lies in shells that aren't named, such as most elements' outer s, or in no orbital, as between the atoms. Most metals' empty p shells aren't projected on, so their neighbours' counts and shares take in part of that weight.", "The d shell of Sc is wide enough to take in part of the neighbours' states, so its weight in the filled states and at the Fermi level can be too high.", "These states are calculated without spin–orbit coupling, which would split Sb 5p."], "structure": {"cell": {"a": 4.063, "c": 15.611}, "sites": [["Sc", "2a", 0, 0, 0], ["Sc", "2a", 0, 0, 0.3547], ["Zr", "4b", 0, 0.5, 0.1682], ["Sb", "2a", 0, 0, 0.8141], ["As", "2a", 0, 0, 0.5331]], "relaxed_in": "r²SCAN", "starting_structure": "a calculated one from the Open Quantum Materials Database"}, "values": {"filled_shells": {"Sc 3d": {"electrons_per_atom": 1.9, "centre_eV": -1.74, "lower_mark_eV": -5.5, "upper_mark_eV": -0.1}, "Zr 4d": {"electrons_per_atom": 3.3, "centre_eV": -1.75, "lower_mark_eV": -4.7, "upper_mark_eV": -0.3}, "Sb 5s": {"electrons_per_atom": 1.5, "centre_eV": -10.23, "lower_mark_eV": -10.7, "upper_mark_eV": -8.7}, "Sb 5p": {"electrons_per_atom": 3.9, "centre_eV": -3.49, "lower_mark_eV": -4.9, "upper_mark_eV": -2.0}, "As 4s": {"electrons_per_atom": 1.6, "centre_eV": -11.58, "lower_mark_eV": -11.9, "upper_mark_eV": -10.5}, "As 4p": {"electrons_per_atom": 4.0, "centre_eV": -3.66, "lower_mark_eV": -4.9, "upper_mark_eV": -2.4}}, "states_at_the_fermi_level_per_eV_per_atom": 0.98, "mean_states_per_eV_per_atom_in_ranges_from_the_fermi_level": {"−1.5 to 0 eV": 0.72, "−0.3 to 0 eV": 0.86, "0 to 0.3 eV": 0.88, "0 to 1.5 eV": 0.65}, "shares_at_the_fermi_level_percent": {"Sc 3d": 45, "Zr 4d": 36, "As 4p": 2, "Sb 5p": 1, "the rest": 15}, "states_at_the_fermi_level_per_eV_per_atom_of_its_element": {"Sc 3d": 1.31, "Zr 4d": 1.07, "Sb 5s": 0.013, "Sb 5p": 0.086, "As 4s": 0.013, "As 4p": 0.096}}, "ground_state": {"method": "r²SCAN", "program": "our DFT code", "energy_above_hull_meV_per_atom": 61, "magnetic_order": "none"}, "notes_on_the_results": {"notes": ["Within 1.5 eV of the Fermi level the density of states, per eV and atom and averaged over about 0.1 eV, is highest (1.01) at +0.05 eV. It stays above half of that from −1.48 to +0.47 eV. Within 1.5 eV of the Fermi level it is lowest (0.39) at +0.70 eV."]}, "run_times": {"this_property": ["Our DFT code, r²SCAN single point with density of states (6 atoms, 9×9×9 k-mesh, 17×17×17 k-mesh for the density of states): 43 s on 16 vCPUs (Intel Xeon)."]}}